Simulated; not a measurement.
{"formula": "LaSeF", "space_group": "P-6m2", "property": "large polarons", "method": {"name": "r²SCAN, by Fröhlich's model and Feynman's solution of it, from the band masses, the Born charges and the vibrations at Γ", "program": "dft", "known_error": "In our tests on six simple semiconductors and halides, the electrons' coupling lay within 20% of the value that follows from measurements in five (listed by Devreese, arXiv:cond-mat/0004497) and was half of it in CuCl (whose measured phonon we took from memory), and holes, edges of d or f bands and compounds of Pb, Bi or Po weren't tested."}, "notes": ["Spin–orbit coupling is left out. Where an edge is made of the levels of Se, other than s levels, it can change that carrier's mass severalfold, and the other values change with the mass.", "Masses are in electron masses, at the polar phonons' energy from each band edge, and α is the Fröhlich coupling. The model leaves out short-range forces, which can trap a carrier whatever its α.", "The remaining notes are on the crystal's structure and ground state.", "The gap in r²SCAN is typically 20 to 30% too narrow, by our tests."], "caution": "The crystal's structure or ground state is in some doubt; see the notes after the results.", "structure": {"cell": {"a": 4.199, "c": 4.206}, "sites": [["La", "1a", 0, 0, 0], ["Se", "1d", "1/3", "2/3", 0.5], ["F", "1e", "2/3", "1/3", 0]], "relaxed_in": "r²SCAN", "starting_structure": "a calculated one from the Alexandria database"}, "values": {"electron_frohlich_coupling": 1.51, "electron_polaron_binding_meV": 49, "electron_polaron_mass_m_e": 0.53, "hole_frohlich_coupling": 2.32, "hole_polaron_binding_meV": 76, "hole_polaron_mass_m_e": 1.9, "mean_longitudinal_polar_phonon_meV": 32}, "ground_state": {"method": "r²SCAN", "program": "dft", "energy_above_hull_meV_per_atom": 16, "magnetic_order": "none"}, "notes_on_the_results": {"notes": ["ε∞ is 5.81 and ε₀ is 17.3, and 1/ε∞ − 1/ε₀, as a mean over directions, is 0.114. The longitudinal polar modes that screen most lie between 22 and 46 meV.", "Electrons, at Γ: the conductivity mass is 0.40, and α uses ⟨√m⟩² = 0.40. Summed over the polar modes, α is 1.51, and with a mean phonon of 32 meV the length √(ħ/2mω) is 17.3 Å. The polaron is bound by 48.9 meV, and its mass is 0.53.", "Holes, at Γ: the conductivity mass is 1.2, and α uses ⟨√m⟩² = 0.94, over 2 bands. Summed over the polar modes, α is 2.32, and with a mean phonon of 32 meV the length √(ħ/2mω) is 11.3 Å. The polaron is bound by 75.9 meV, and its mass is 1.9. The bands' mixing, which is left out, would make the polaron heavier. By direction and band, the masses run from about 0.26 to 2.1 or more, so one mass stands for them only roughly.", "The remaining notes are on the crystal's structure and ground state.", "The crystal lies 16 meV per atom above another structure of this formula, one from the Materials Project in space group P6_3/mmc."]}, "run_times": {"this_property": ["r²SCAN DFPT Γ-point phonons, permittivity and Born charges with their ground state (3 atoms, 7×7×7 k-mesh, further k-points of its own for the field's response): 30 s on 4 vCPUs (Intel Xeon).", "r²SCAN single point with band energies (3 atoms, 6×6×6 k-mesh, bands at 42 k-points): 7 s on 4 vCPUs (Intel Xeon).", "Together these used 2.5 vCPU-minutes."]}}